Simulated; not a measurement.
{"formula": "Mg3Al14O24", "space_group": "Cm", "property": "second-order optical susceptibility", "method": {"name": "r²SCAN perturbation theory to third order, for the electrons at low frequency with the ions held", "program": "The DFT code, with our own scripts for the figures over directions", "known_error": "In our tests on 17 crystals with gaps over 1.5 eV in r²SCAN, a main entry was typically 15% from the one measured with infrared light and at worst 3 times it, in NaNO₂, and small entries were far rougher."}, "notes": ["The response has local fields but no excitons, and keeps r²SCAN's own gap, which is about 5.4 eV on its k-mesh, though a mesh can miss the band edges.", "d is half of χ⁽²⁾, in Voigt's notation with x along a, y along b and z normal to both. Symmetry, and Kleinman's at low frequency, gives the entries that aren't listed, and all change sign in the inverted crystal.", "A powder's d is Kurtz and Perry's root mean square over orientations, which ignores phase matching. The largest d is a size, without its sign.", "Miller's ratio is the powder's d over the cube of the mean linear susceptibility.", "The remaining notes are on the crystal's structure and ground state.", "The gap in r²SCAN is typically 20 to 30% too narrow, by our tests."], "values": {"powder_d_pm_per_V": 0.08, "largest_d_with_pump_and_harmonic_polarised_alike_pm_per_V": 0.13, "light_polarised_for_that_d": "at θ = 33° from z and φ = 0° from x", "d_pm_per_V": {"d32": 0.09, "d13": -0.08, "d11": 0.04, "d33": -0.04, "d12": -0.04, "d31": -0.03}, "refractive_indices_for_light_polarised": {"at θ = 85° from z and φ = 180° from x": 1.707, "along b": 1.715, "at θ = 5° from z and φ = 0° from x": 1.716}, "miller_ratio_pm_per_V": 0.012}, "structure": {"cell": {"a": 18.573, "b": 5.679, "c": 8.019, "beta": 114.62}, "sites": [["Mg", "2a", 0, 0, 0], ["Mg", "2a", 0.1724, 0, 0.4174], ["Mg", "2a", 0.5067, 0, 0.755], ["Al", "2a", 0.0913, 0, 0.7106], ["Al", "2a", 0.3333, 0, 0.3383], ["Al", "2a", 0.4166, 0, 0.0467], ["Al", "2a", 0.588, 0, 0.2076], ["Al", "2a", 0.668, 0, 0.672], ["Al", "2a", 0.752, 0, 0.3736], ["Al", "2a", 0.8396, 0, 0.0851], ["Al", "2a", 0.9195, 0, 0.5448], ["Al", "4b", 0.004, 0.2481, 0.3804], ["Al", "4b", 0.1732, 0.2453, 0.0374], ["Al", "4b", 0.3337, 0.242, 0.7231], ["O", "2a", 0.0773, 0, 0.462], ["O", "2a", 0.0963, 0, 0.953], ["O", "2a", 0.2467, 0, 0.1356], ["O", "2a", 0.2669, 0, 0.6333], ["O", "2a", 0.4134, 0, 0.8079], ["O", "2a", 0.4235, 0, 0.2989], ["O", "2a", 0.5816, 0, 0.4526], ["O", "2a", 0.5979, 0, 0.9872], ["O", "2a", 0.7517, 0, 0.1263], ["O", "2a", 0.7557, 0, 0.6238], ["O", "2a", 0.9064, 0, 0.7604], ["O", "2a", 0.9242, 0, 0.3048], ["O", "4b", 0.0005, 0.2216, 0.608], ["O", "4b", 0.0052, 0.2798, 0.151], ["O", "4b", 0.1614, 0.2519, 0.7937], ["O", "4b", 0.1711, 0.2807, 0.279], ["O", "4b", 0.3358, 0.2706, 0.4615], ["O", "4b", 0.3471, 0.2528, 0.9654]], "relaxed_in": "r²SCAN", "starting_structure": "a calculated one from the Materials Project"}, "ground_state": {"method": "r²SCAN", "program": "dft", "energy_above_hull_meV_per_atom": 21, "magnetic_order": "none"}, "run_times": {"this_property": ["r²SCAN DFPT Raman tensors and χ⁽²⁾ with their ground state (41 atoms, 18 k-points, 48-point k-mesh for the density and further k-points of its own for the field's response): 2.1 min on 16 vCPUs (AMD EPYC)."]}}